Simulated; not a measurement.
{"formula": "Rb2CuCl4·2H2O", "space_group": "P4_2/mnm", "property": "electronic permittivity and Born charges", "method": {"name": "HSE06 perturbation theory, with the ions held, on the structure from r²SCAN, in its magnetic order", "program": "dft", "known_error": "In our tests of HSE06 on 15 magnetic insulators, beside four in which it gave no value or didn't finish, the electronic permittivity was typically 6% from the measured one, and no crystal's mean error was much over 10%, except in two compounds of Eu, whose values were 20 and 51% too high, but no tested crystal was molecular or hydrogen-bonded."}, "notes": ["The indices and the reflectance, at normal incidence, hold well below the gap and above the vibrations, and the polarisability is by Clausius and Mossotti's relation. A single permittivity is a mean over directions, and the single index and the reflectance follow from the mean electronic permittivity. The principal indices are listed lowest first, and the birefringence is their spread.", "Tensors have x along a and y in the plane of a and b, and a Born tensor is that of the atom at its site's listed position, with a row for each direction of the field. An element's sites are numbered in the structure's order.", "The remaining notes are on the crystal's structure and ground state.", "r²SCAN can choose the wrong magnetic order, or give one to a crystal that really has none."], "caution": "Some of these results are doubtful; see the notes after them.", "structure": {"cell": {"a": 7.62, "c": 8.024}, "sites": [["Rb", "4d", 0, 0.5, 0.25], ["Cu", "2a", 0, 0, 0], ["O", "4e", 0, 0, 0.2437], ["H", "8j", 0.0737, 0.0737, 0.3158], ["Cl", "4f", 0.2098, 0.2098, 0], ["Cl", "4g", 0.2843, 0.7157, 0]], "relaxed_in": "r²SCAN", "starting_structure": "a measured one from the Crystallography Open Database"}, "values": {"electronic_permittivity": 2.64, "refractive_index": 1.63, "principal_refractive_indices": [1.616, 1.631, 1.631], "birefringence": 0.014, "reflectance_below_the_gap": 0.057, "electronic_polarisability_Å3_per_formula_unit": 19.7, "electronic_permittivity_tensor": [[2.66, 0, 0], [0, 2.66, 0], [0, 0, 2.61]], "born_charges_e": [{"site": "Rb", "mean": 1.24, "tensor": [[1.25, 0.1, 0], [-0.1, 1.25, 0], [0, 0, 1.22]]}, {"site": "Cu", "mean": 1.83, "tensor": [[1.73, 0.17, 0], [0.17, 1.73, 0], [0, 0, 2.02]]}, {"site": "O", "mean": -1.2, "tensor": [[-1.02, -0.23, 0], [-0.23, -1.02, 0], [0, 0, -1.55]]}, {"site": "H", "mean": 0.64, "tensor": [[0.61, 0.23, 0.35], [0.23, 0.61, 0.35], [0.43, 0.43, 0.7]]}, {"site": "Cl1", "mean": -0.99, "tensor": [[-1.08, -0.13, 0], [-0.13, -1.08, 0], [0, 0, -0.79]]}, {"site": "Cl2", "mean": -1.26, "tensor": [[-1.24, 0.15, 0], [0.15, -1.24, 0], [0, 0, -1.3]]}]}, "measured": ["The measured refractive index is 1.621, for light polarised along c (Swanson et al., NBS Monograph 25, Section 10, 1972).", "The measured refractive index is 1.648, for light polarised in the basal plane (Swanson et al., NBS Monograph 25, Section 10, 1972).", "An index that is measured with visible or near-infrared light lies above its long-wavelength limit, and the more so the nearer the light is to the gap."], "ground_state": {"method": "r²SCAN", "program": "dft", "energy_above_hull_meV_per_atom": 4, "magnetic_order": "ferromagnetic"}, "notes_on_the_results": {"notes": ["The structure's stability wasn't tested in HSE06. In r²SCAN a vibration at Γ is imaginary, at 40i cm⁻¹.", "The remaining notes are on the crystal's structure and ground state.", "Without a U, the gap in r²SCAN of a compound with moments on an open d shell can be several times too narrow."]}, "run_times": {"this_property": ["HSE06 single point (26 atoms, 3×3×3 k-mesh, spin-polarised): 64 s on 16 vCPUs (Intel Xeon).", "HSE06 DFPT permittivity and Born charges with their ground state (26 atoms, 3×3×3 k-mesh, further k-points of its own for the field's response, spin-polarised): 4.9 min on 32 vCPUs (AMD EPYC).", "Together these used 2.9 vCPU-hours."]}}